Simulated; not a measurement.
{"material": "amorphous SiO₂/largely crystalline HfO₂ with an oxide layer of 50% Ba and 50% In", "family": "dipole layers between amorphous silica and largely crystalline hafnia", "design": {"dopant": "In", "codopant": "Ba", "share": 50}, "added_cations_1e14_per_cm2": {"Ba": 3.63, "In": 3.63}, "method": "Learned potentials made this structure. NEP89 quenched the two films, and PET-MAD relaxed them, and then, with every mass set to 25 u, melted the middle of the stack at 5000 K, held it at 3200 K for 4.5 ps, cooled it to 1400 K in 9 ps and then to 100 K, and relaxed it. r²SCAN at 500 eV (PAW, Γ point, dipole correction) then relaxed it for up to 12 steps, towards 0.12 eV/Å. Atoms tagged 0 stayed where the potentials put them, and those tagged 2 moved as one body. The undoped stacks' and crystalline oxides' values were calculated beforehand in the DFT code, with the same PAW files. A threshold shift is the vacuum step of a blank, which is the same stack with a layer of HfO₂, less this stack's.", "check_against_measurements": "This method missed its check: for six elements, differences between mean shifts were 0.32 V off, where 0.25 was allowed and predicting no change gives 0.44. That supports a large change's direction, and not its size. The other quantities are unchecked. No measured shift was compared for Ba. No measured shift was compared for In.", "limits": "There is no silicon channel, gate metal or fixed charge, and the layer was put at the interface by hand. The potentials have no explicit long-range electrostatics. PET-MAD's energies favour large dipoles more than r²SCAN's do, so it probably exaggerates differences between layers. The slab's free faces can set its gap. The melt's height is fixed by an assumed volume for each oxide, which the added thickness mostly repeats.", "note": "This is one small glass. Its step scatters from glass to glass by 0.6 to 1.2 V, depending on the layer, so only the mean of many is a prediction. A state's shares are as the DFT code divides it among the atoms, and another division would give other shares.", "zero_of_the_shifts": "The blank only adds HfO₂ to HfO₂, which should shift nothing, yet its vacuum step lies 0.26 ± 0.05 V from that of the stack with no layer, for an unknown cause. So the zero of these shifts is unsure by about that much, and those from the blank were mostly more negative than the measured ones.", "threshold_shift_of_all_cells_V": {"mean": -0.942, "standard_error": 0.076, "cells": 127, "mean_from_the_stack_with_no_layer": -0.672}, "r2SCAN": {"vacuum_step_hafnia_less_silica_eV": -1.739, "slab_gap_eV": 2.947, "highest_filled_state_shares": {"Si": 0.01, "O": 0.95, "Hf": 0.02, "In": 0.01, "Ba": 0.0}, "lowest_empty_state_shares": {"Si": 0.01, "O": 0.51, "Hf": 0.07, "In": 0.38, "Ba": 0.03}, "threshold_shift_V": -0.283, "largest_force_left_eV_per_angstrom": 0.044, "dopants": {"Ba": {"effective_coordination_number": 6.09, "oxygen_bond_angstrom": 2.74, "share_of_its_oxygens_on_Si": 0.64, "share_of_its_oxygens_on_Hf": 0.56}, "In": {"effective_coordination_number": 4.63, "oxygen_bond_angstrom": 2.123, "share_of_its_oxygens_on_Si": 0.41, "share_of_its_oxygens_on_Hf": 0.59}}, "Si_O_Si_bridges": 40, "oxygens_on_one_Si": 16, "O_O_bonds": 0}, "structure_from_the_learned_potentials": {"cell_angstrom": [10.5, 10.5, 30.0], "elements": "Si O Si O Si O Si Si O O O Si O Si O O O Si O O O O Si O Si O O O O Si O O O O O O Si Si Si Si Si O O O O O Si O O O O O O O O O Si O O O Si Si O O O Si O Si O O Si Si O O Hf Hf O O Hf O Hf O O O O Hf Hf O Hf O Hf O O Hf O O O O O Hf O Hf O O O O Hf O O O O Hf O O Hf O O Hf Hf O O Hf O Hf Hf O Hf O O O Hf O O O Hf O O O O O O Hf Hf O O O O O In Ba Ba In O O O Ba Ba In O O O In", "tags": "010100001111110111111101100110010010111010000111100000100001010011010010121221122121122112221112211121211111221211112211122212121221221222121222111111111111111111", "positions_angstrom": [[3.743, 9.258, 7.567], [4.826, 3.951, 11.153], [0.996, 9.025, 6.726], [9.207, 1.774, 16.138], [5.669, 6.847, 7.734], [3.729, 0.395, 7.781], [1.188, 6.043, 6.406], [9.689, 3.949, 6.175], [7.128, 9.726, 11.77], [0.143, 5.973, 12.346], [5.032, 6.351, 12.355], [8.728, 0.908, 9.531], [1.324, 7.51, 10.499], [0.593, 4.473, 11.683], [6.398, 7.084, 9.159], [4.717, 8.105, 14.243], [0.501, 3.14, 12.534], [3.968, 6.819, 13.554], [0.048, 4.393, 10.174], [8.778, 9.777, 9.723], [3.599, 5.579, 14.497], [0.481, 0.799, 14.351], [3.985, 4.706, 6.528], [4.576, 9.956, 11.27], [0.276, 1.698, 15.705], [5.349, 4.508, 5.602], [6.988, 3.467, 7.436], [9.017, 1.713, 10.844], [2.982, 0.248, 13.148], [10.188, 5.199, 8.841], [9.614, 4.097, 7.802], [6.318, 4.324, 13.341], [8.946, 6.193, 9.125], [3.477, 3.138, 6.766], [2.163, 5.068, 11.554], [4.702, 2.614, 8.848], [0.22, 5.179, 19.637], [8.573, 9.204, 11.2], [4.734, 2.483, 10.473], [4.295, 1.884, 7.464], [5.816, 4.958, 11.968], [2.595, 9.152, 6.418], [4.532, 5.652, 7.778], [8.241, 4.316, 5.47], [0.747, 9.041, 8.337], [3.34, 1.775, 11.03], [1.599, 6.616, 11.824], [8.228, 7.605, 11.129], [9.701, 9.536, 12.271], [8.18, 1.117, 6.432], [0.695, 7.567, 6.059], [9.844, 1.242, 8.441], [0.072, 10.287, 6.238], [0.232, 5.026, 5.589], [1.92, 10.055, 10.678], [2.716, 5.594, 6.003], [6.854, 4.629, 6.284], [5.634, 1.477, 6.651], [7.288, 1.22, 8.842], [1.209, 6.523, 19.679], [9.772, 1.103, 6.79], [5.885, 0.208, 11.938], [5.046, 8.304, 7.231], [3.22, 8.6, 8.96], [7.077, 5.341, 10.995], [7.653, 6.53, 10.043], [6.85, 6.189, 6.794], [1.75, 8.811, 9.62], [0.929, 5.877, 8.018], [10.278, 2.436, 5.991], [3.146, 0.192, 11.541], [7.044, 1.832, 7.346], [7.172, 5.728, 18.324], [2.978, 3.054, 22.518], [5.157, 1.782, 17.247], [1.729, 6.546, 24.104], [5.832, 4.8, 24.528], [1.291, 3.982, 19.875], [3.33, 10.249, 20.268], [0.583, 4.797, 24.53], [1.73, 3.048, 24.104], [9.551, 4.987, 20.768], [8.227, 3.048, 22.518], [4.27, 1.444, 20.97], [0.735, 0.54, 16.873], [9.641, 8.296, 23.0], [6.979, 3.048, 24.104], [5.118, 4.12, 16.802], [2.903, 2.884, 20.367], [0.585, 8.297, 24.524], [4.392, 8.3, 23.0], [5.506, 10.05, 22.714], [4.001, 4.784, 20.835], [5.463, 4.59, 18.804], [4.106, 6.146, 18.641], [0.585, 1.299, 24.527], [8.226, 6.551, 22.517], [8.868, 1.418, 20.812], [1.963, 9.146, 19.039], [7.659, 0.696, 15.221], [3.026, 4.802, 24.476], [7.755, 6.267, 20.4], [0.255, 6.545, 22.714], [3.994, 8.329, 20.836], [7.007, 8.066, 20.424], [4.235, 0.242, 18.511], [8.023, 9.786, 20.427], [9.771, 8.559, 20.939], [0.257, 3.049, 22.714], [2.976, 10.048, 22.516], [6.508, 0.526, 20.359], [9.642, 4.796, 23.001], [6.544, 2.685, 18.775], [9.206, 9.896, 18.776], [8.931, 6.157, 17.283], [1.885, 1.185, 20.005], [8.276, 1.302, 24.476], [1.728, 10.047, 24.101], [0.031, 8.463, 19.067], [10.209, 4.822, 18.085], [3.633, 1.299, 15.934], [9.642, 1.299, 23.0], [5.834, 1.298, 24.529], [6.978, 6.549, 24.103], [7.048, 2.362, 20.7], [3.027, 8.298, 24.474], [4.228, 10.058, 14.746], [3.026, 1.3, 24.469], [9.201, 6.911, 19.141], [8.273, 4.8, 24.472], [4.392, 4.8, 23.001], [8.019, 5.722, 15.572], [8.277, 8.299, 24.476], [8.226, 10.05, 22.518], [3.177, 6.592, 20.307], [5.506, 3.049, 22.715], [2.977, 6.549, 22.517], [5.835, 8.301, 24.527], [6.649, 4.554, 20.582], [0.253, 10.048, 22.714], [6.603, 2.297, 15.934], [4.394, 1.298, 22.998], [6.98, 10.049, 24.105], [5.506, 6.551, 22.713], [2.406, 9.162, 15.615], [5.784, 10.414, 16.117], [5.669, 0.343, 13.541], [5.941, 1.626, 11.149], [0.252, 9.305, 15.491], [2.889, 2.952, 13.672], [7.484, 7.594, 13.771], [9.859, 1.214, 12.599], [1.13, 3.038, 15.8], [3.899, 3.076, 18.646], [2.588, 7.395, 12.825], [10.106, 1.998, 18.722], [2.531, 5.077, 16.746], [2.61, 10.342, 17.315], [8.719, 9.397, 15.198], [10.334, 7.683, 16.989], [8.097, 1.465, 13.573], [6.588, 4.25, 15.34]]}, "structure_after_r2SCAN": {"cell_angstrom": [10.5, 10.5, 30.0], "elements": "Si O Si O Si O Si Si O O O Si O Si O O O Si O O O O Si O Si O O O O Si O O O O O O Si Si Si Si Si O O O O O Si O O O O O O O O O Si O O O Si Si O O O Si O Si O O Si Si O O Hf Hf O O Hf O Hf O O O O Hf Hf O Hf O Hf O O Hf O O O O O Hf O Hf O O O O Hf O O O O Hf O O Hf O O Hf Hf O O Hf O Hf Hf O Hf O O O Hf O O O Hf O O O O O O Hf Hf O O O O O In Ba Ba In O O O Ba Ba In O O O In", "tags": "010100001111110111111101100110010010111010000111100000100001010011010010121221122121122112221112211121211111221211112211122212121221221222121222111111111111111111", "positions_angstrom": [[3.743, 9.258, 7.567], [4.712, 4.144, 10.982], [0.996, 9.025, 6.726], [8.752, 2.082, 15.99], [5.669, 6.847, 7.734], [3.729, 0.395, 7.781], [1.188, 6.043, 6.406], [9.689, 3.949, 6.175], [7.001, 9.842, 11.686], [0.016, 6.058, 12.304], [4.927, 6.483, 12.368], [8.728, 0.959, 9.538], [1.338, 7.562, 10.528], [0.469, 4.54, 11.71], [6.398, 7.084, 9.159], [4.471, 8.236, 14.31], [0.286, 3.259, 12.614], [3.87, 6.907, 13.582], [0.051, 4.404, 10.173], [8.835, 9.849, 9.806], [3.692, 5.645, 14.577], [0.169, 1.027, 14.371], [3.985, 4.706, 6.528], [4.48, 10.108, 11.31], [-0.156, 1.938, 15.696], [5.349, 4.508, 5.602], [6.988, 3.467, 7.436], [8.989, 1.856, 10.797], [2.804, 0.39, 13.123], [10.188, 5.199, 8.841], [9.614, 4.097, 7.802], [6.011, 4.292, 13.277], [8.946, 6.193, 9.125], [3.477, 3.138, 6.766], [2.062, 5.098, 11.656], [4.702, 2.614, 8.848], [-0.446, 5.396, 19.613], [8.483, 9.279, 11.252], [4.635, 2.611, 10.471], [4.295, 1.884, 7.464], [5.683, 5.055, 11.923], [2.595, 9.152, 6.418], [4.532, 5.652, 7.778], [8.241, 4.316, 5.47], [0.747, 9.041, 8.337], [3.227, 1.914, 11.016], [1.503, 6.656, 11.85], [8.17, 7.683, 11.13], [9.498, 9.633, 12.43], [8.18, 1.117, 6.432], [0.695, 7.567, 6.059], [9.844, 1.242, 8.441], [0.072, 10.287, 6.238], [0.232, 5.026, 5.589], [1.876, 10.124, 10.633], [2.716, 5.594, 6.003], [6.854, 4.629, 6.284], [5.634, 1.477, 6.651], [7.288, 1.22, 8.842], [0.496, 6.763, 19.661], [9.772, 1.103, 6.79], [5.796, 0.35, 11.994], [5.046, 8.304, 7.231], [3.22, 8.6, 8.96], [7.027, 5.43, 11.057], [7.652, 6.562, 10.061], [6.85, 6.189, 6.794], [1.753, 8.844, 9.616], [0.929, 5.877, 8.018], [10.278, 2.436, 5.991], [3.043, 0.332, 11.517], [7.044, 1.832, 7.346], [6.48, 5.958, 18.336], [2.283, 3.299, 22.512], [4.66, 2.022, 17.233], [1.034, 6.791, 24.098], [5.137, 5.046, 24.522], [0.613, 4.205, 19.852], [2.653, 10.479, 20.241], [-0.112, 5.042, 24.524], [1.035, 3.294, 24.098], [8.865, 5.271, 20.73], [7.532, 3.293, 22.512], [3.548, 1.656, 20.978], [0.195, 0.746, 16.865], [8.946, 8.541, 22.994], [6.284, 3.294, 24.098], [4.45, 4.265, 16.85], [2.236, 3.106, 20.363], [-0.11, 8.542, 24.518], [3.697, 8.546, 22.994], [4.812, 10.295, 22.708], [3.303, 5.038, 20.83], [4.786, 4.825, 18.834], [3.406, 6.368, 18.63], [-0.11, 1.544, 24.521], [7.531, 6.797, 22.511], [8.274, 1.675, 20.806], [1.301, 9.354, 18.998], [7.157, 1.023, 15.113], [2.331, 5.047, 24.47], [7.074, 6.554, 20.382], [-0.44, 6.79, 22.708], [3.292, 8.552, 20.83], [6.312, 8.35, 20.436], [3.646, 0.456, 18.528], [7.348, 10.055, 20.423], [9.081, 8.803, 20.915], [-0.438, 3.294, 22.708], [2.281, 10.293, 22.51], [5.863, 0.854, 20.461], [8.947, 5.042, 22.995], [5.995, 2.931, 18.736], [8.519, 10.17, 18.76], [8.233, 6.41, 17.269], [1.22, 1.423, 19.934], [7.582, 1.547, 24.47], [1.033, 10.292, 24.095], [-0.66, 8.728, 19.015], [9.511, 5.075, 18.075], [3.162, 1.43, 15.887], [8.947, 1.544, 22.994], [5.139, 1.544, 24.523], [6.283, 6.795, 24.097], [6.482, 2.662, 20.678], [2.332, 8.544, 24.468], [3.891, 10.178, 14.8], [2.331, 1.546, 24.463], [8.438, 7.255, 19.063], [7.578, 5.045, 24.466], [3.697, 5.045, 22.995], [7.264, 6.039, 15.585], [7.582, 8.544, 24.47], [7.531, 10.295, 22.512], [2.467, 6.832, 20.295], [4.811, 3.294, 22.709], [2.282, 6.794, 22.511], [5.14, 8.547, 24.521], [5.961, 4.823, 20.6], [-0.442, 10.293, 22.708], [6.004, 2.598, 15.808], [3.699, 1.544, 22.992], [6.285, 10.294, 24.099], [4.81, 6.796, 22.707], [1.971, 9.324, 15.597], [5.348, 10.664, 16.186], [5.507, 0.307, 13.615], [5.809, 1.789, 11.245], [-0.23, 9.535, 15.443], [2.611, 2.996, 13.757], [7.164, 7.909, 13.777], [9.559, 1.376, 12.641], [0.735, 3.252, 15.854], [3.314, 3.277, 18.709], [2.423, 7.38, 12.952], [9.479, 2.226, 18.663], [1.948, 5.391, 16.68], [2.077, 10.54, 17.284], [8.242, 9.751, 15.194], [9.715, 7.914, 16.942], [7.698, 1.599, 13.399], [5.747, 4.633, 15.265]]}, "run_times": ["melt and quench of 2 cells with the learned potential PET-MAD, 64 runs (162 atoms): 2,210 to 11,181 s each on 4 vCPUs (AMD EPYC, Intel Xeon).", "r²SCAN relaxation, 127 runs (162 atoms): 112 to 1,257 s each on 16 vCPUs (AMD EPYC, Intel Xeon).", "HSE06 single point, 4 runs (162 atoms): 539 to 985 s each on 16 vCPUs (AMD EPYC, Intel Xeon)."]}